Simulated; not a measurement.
{"formula": "Mg14ZnFeO16", "space_group": "Pmmm", "property": "band gap", "method": {"name": "HSE06, without phonons or spin–orbit coupling", "program": "dft", "known_error": "In our tests on 44 magnetic insulators of 3d metals, HSE06 missed the measured gap, mostly an edge of absorption, by 0.7 eV on average, and was usually too wide."}, "notes": ["Those differ slightly, which adds to the error of any difference between the runs, and can by itself fail a check.", "Excitations within a partly filled d shell can absorb light far below this gap.", "The remaining notes are on the crystal's structure and ground state.", "r²SCAN+U can choose the wrong magnetic order, or give one to a crystal that really has none."], "caution": "The crystal's structure or ground state is in some doubt; see the notes after the results.", "values": {"band_gap_eV": 3.55, "gap_type": null, "least_direct_gap_eV": null, "sizes_of_the_largest_moments_within_atomic_spheres_μB": {"Fe": 3.44}}, "structure": {"cell": {"a": 4.205, "b": 8.451, "c": 8.458}, "sites": [["Mg", "1a", 0, 0, 0], ["Mg", "1e", 0, 0.5, 0], ["Mg", "2o", 0.5, 0.2495, 0], ["Mg", "2p", 0.5, 0.2471, 0.5], ["Mg", "2s", 0.5, 0, 0.2496], ["Mg", "2t", 0.5, 0.5, 0.2474], ["Mg", "4u", 0, 0.2499, 0.25], ["Zn", "1c", 0, 0, 0.5], ["Fe", "1g", 0, 0.5, 0.5], ["O", "1b", 0.5, 0, 0], ["O", "1d", 0.5, 0, 0.5], ["O", "1f", 0.5, 0.5, 0], ["O", "1h", 0.5, 0.5, 0.5], ["O", "2m", 0, 0.2496, 0], ["O", "2n", 0, 0.2462, 0.5], ["O", "2q", 0, 0, 0.2456], ["O", "2r", 0, 0.5, 0.2438], ["O", "4v", 0.5, 0.2503, 0.251]], "relaxed_in": "r²SCAN+U (U = 2.5 eV on Fe)", "starting_structure": "a calculated one from the Materials Project"}, "ground_state": {"method": "r²SCAN+U", "program": "dft", "energy_above_hull_meV_per_atom": 10, "band_gap_eV": 3.16, "magnetic_order": "antiferromagnetic"}, "notes_on_the_results": {"notes": ["Whether the gap is direct is left open, since the calculated cell, of 64 atoms, is nearly 32 copies of a smaller one, whose bands it folds together.", "The remaining notes are on the crystal's structure and ground state.", "The lowest calculated mixture of competing phases rests on the fitted energy of Fe, with which that metal's compounds are usually off by 0.1 eV for each of its atoms, and seldom by over 0.3. Alloys and other metal-rich compounds of Fe are left out in r²SCAN+U, and one of them might lower the mixture.", "The electrons with a U may settle in several states, and the search for others didn't end, so a lower one may have been missed."]}, "run_times": {"this_property": ["HSE06 single point with band energies (64 atoms, 8 k-points, bands at 5 k-points, spin-polarised): 79 s on 32 vCPUs (AMD EPYC).", "PBEsol+U single point, 2 runs (64 atoms, 4 k-points, spin-polarised): 33 to 40 s each on 4 vCPUs (AMD EPYC).", "PBEsol+U search for the lowest filling of the orbitals (64 atoms, 4 k-points, spin-polarised, light settings): 53 s on 16 vCPUs (AMD EPYC).", "HSE06 single point with band energies (64 atoms, 8 k-points, bands at 5 k-points, spin-polarised): 8.6 min on 32 vCPUs (AMD EPYC).", "Together these used 5.6 vCPU-hours."]}}